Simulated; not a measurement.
{"material": "TiRuGe", "space_group": "Ima2 (46)", "method": "Plane-wave PAW DFT in our DFT code, on a perfect, fully ordered crystal, which may really be disordered, or stable only at another pressure or temperature. The main method, r²SCAN, relaxed it at 0 K within its space group, and searched its primitive cell for a lower electronic or magnetic state. Its Fermi surface is in r²SCAN, PBEsol, LAK (the meta-GGA of Lebeda, Aschebrock and Kümmel), HSE06 and r²SCAN with spin–orbit coupling, all from that structure and any moments, with no further search. Spin–orbit coupling is left out unless it's named. The interpolated bands were cut into sheets at a row of energies, for a thermal mean at 295 K, and Chambers's formula was summed over the electrons' semiclassical orbits on them, without magnetic breakdown. Except in any section on phonons, the scattering isn't calculated. Every state is assumed to have either the same mean free path λ or the same relaxation time, whose size then cancels from the weak-field Hall coefficient. In r²SCAN with spin–orbit coupling the sheets are the program's coarser ones, since the run with the usual ones failed. The Hall tensors for assumed scattering in r²SCAN with spin–orbit coupling, at 295 K, and any bands' parts of them, come instead from further runs, in which our own code summed the weak-field limit of Chambers's formula over the sheets' triangles, with no orbits. Those sheets were cut at the usual accuracy.", "definitions": "The Hall tensor R is that of E = (R B) × J, and is negative for electrons. Its mean is a third of its trace. The Hall density is 1/|eR|, from that mean, and counts the carriers only for a single round pocket. ρλ is the resistivity times an equal path, and its mean is that of the mean conductivity. The Hall mobility is the size of the mean R over the mean resistivity, so in an anisotropic metal it mixes directions. It's left out where the anisotropy is extreme, or puts it above the mobility for every choice of axes. The ballistic conductance is per area of the named plane. x lies along a, y in the plane of a and b, and z at right angles to both.", "tests": "Our tests, as shares of a Hall tensor's largest component (or of 0.5e-10 m³/C, if that is more), for assumed scattering: in the main method, finer meshes and sheets moved about 4,000 metals' tensors at 0 K by a median 0.3%, about one in 100 by over 10%, and the worst by 56%. Our own sum over the triangles stands in for the orbits where the usual sheets failed, where ρλ differs over tenfold between directions, or where the tensors at 0 and 295 K lie very far apart. In PBEsol, VASP with BoltzTraP2 repeated 131 cells of up to 8 atoms within a median 2.5% for equal paths and 5% for equal times, though a tenth were over about 20% off, and the worst 73%. The finer settings moved the mean transverse magnetoresistance at 100 T nm by a median 0.3% of itself and up to 20%, where it's over 0.001%. HSE06's k-mesh is twice as coarse as the others', and neither it nor the phonons' meshes were tested.", "lab_check": "Our Hall coefficients missed their lab check, which was fixed beforehand for equal paths. In 15 nonmagnetic compounds at room temperature, two of them silicides and none an aluminide, the main method's differed from the measured ones by a median 59%, with one sign wrong, and 5 of 14 elements' signs were wrong too. For equal times the compounds' differed by 57%, with no sign wrong. With the phonons' own scattering they differed by 39%, with no sign wrong, in the 14 that gave a value. Most of the measurements are of films or were read off figures, and three doubtful ones were left out. Other studies of three of our worst misses, which we looked for only afterwards, differ from those used by up to tenfold and lie nearer to ours, so these figures may overstate our errors up to twofold.", "doubts": ["Some of these results are doubtful; see the notes after them."], "with_the_phonons'_scattering": "Its phonons weren't calculated, so its stability is unchecked too.", "Hall_coefficient_at_295_K_for_assumed_scattering_1e-10_m3_C": {"r²SCAN": {"equal_mean_free_paths": {"field along a": -2.67, "field along b": 10.6, "field along c": -12.0, "mean": -1.35}, "equal_relaxation_times": {"field along a": -6.52, "field along b": 9.42, "field along c": -6.31, "mean": -1.14}}, "PBEsol": {"equal_mean_free_paths": {"field along a": -4.41, "field along b": 10.0, "field along c": -11.5, "mean": -1.96}, "equal_relaxation_times": {"field along a": -8.2, "field along b": 8.99, "field along c": -6.81, "mean": -2.01}}, "LAK": {"equal_mean_free_paths": {"field along a": -6.61, "field along b": 11.6, "field along c": -12.8, "mean": -2.58}, "equal_relaxation_times": {"field along a": -11.1, "field along b": 9.93, "field along c": -5.56, "mean": -2.26}}, "HSE06": {"equal_mean_free_paths": {"field along a": 0.697, "field along b": 16.2, "field along c": -10.7, "mean": 2.06}, "equal_relaxation_times": {"field along a": -7.0, "field along b": 10.3, "field along c": -6.76, "mean": -1.16}}, "r²SCAN with spin–orbit coupling": {"equal_mean_free_paths": {"field along a": -2.75, "field along b": 10.6, "field along c": -12.2, "mean": -1.45}, "equal_relaxation_times": {"field along a": -6.66, "field along b": 9.4, "field along c": -6.59, "mean": -1.28}}}, "its_mean_for_equal_paths": {"sign": "The methods disagree on its sign.", "range_across_methods_1e-10_m3_C": 4.64, "as_percent_of_their_mean_size": 250.0, "equal_times_give_the_opposite_sign_in": ["HSE06"]}, "from_that_mean": {"r²SCAN": {"sign": "as of electrons", "Hall_density_1e22_per_cm3": 4.62, "Hall_density_per_atom": 0.685, "Hall_mobility_for_each_nm_of_path_cm2_V_s": 0.317}, "PBEsol": {"sign": "as of electrons", "Hall_density_1e22_per_cm3": 3.18, "Hall_density_per_atom": 0.471, "Hall_mobility_for_each_nm_of_path_cm2_V_s": 0.477}, "LAK": {"sign": "as of electrons", "Hall_density_1e22_per_cm3": 2.42, "Hall_density_per_atom": 0.358, "Hall_mobility_for_each_nm_of_path_cm2_V_s": 0.584}, "r²SCAN with spin–orbit coupling": {"sign": "as of electrons", "Hall_density_1e22_per_cm3": 4.31, "Hall_density_per_atom": 0.639, "Hall_mobility_for_each_nm_of_path_cm2_V_s": 0.339}}, "by_band_in_r²SCAN_for_equal_paths": {"about": "The bands near the Fermi level, upwards in energy, but for those with next to no part. Two that a screw axis sticks together on a face of the zone count as one.", "bands": [{"percent_of_the_conductivity": 0.4, "part_of_the_mean_Hall_coefficient_1e-10_m3_C": 0.664}, {"percent_of_the_conductivity": 50.8, "part_of_the_mean_Hall_coefficient_1e-10_m3_C": 10.7}, {"percent_of_the_conductivity": 47.0, "part_of_the_mean_Hall_coefficient_1e-10_m3_C": -8.8}, {"percent_of_the_conductivity": 1.7, "part_of_the_mean_Hall_coefficient_1e-10_m3_C": -3.89}]}, "magnetoresistance": {"about": "The rise of the resistivity in a field, in % and to no finer than 0.001, for equal paths. It depends only on the field times the path. A mean is over fields and currents along x, y and z. These values have no lab check.", "transverse_mean": {"r²SCAN": {"100 T nm": 1.7, "1000 T nm": 41.0}, "PBEsol": {"100 T nm": 1.7, "1000 T nm": 42.0}, "LAK": {"100 T nm": 1.7, "1000 T nm": 43.0}, "HSE06": {"100 T nm": 1.5, "1000 T nm": 44.0}, "r²SCAN with spin–orbit coupling": {"100 T nm": 1.6, "1000 T nm": 41.0}}, "longitudinal_mean": {"r²SCAN": {"100 T nm": 0.61, "1000 T nm": 10.0}, "PBEsol": {"100 T nm": 0.58, "1000 T nm": 11.0}, "LAK": {"100 T nm": 0.54, "1000 T nm": 9.1}, "HSE06": {"100 T nm": 0.5, "1000 T nm": 8.2}, "r²SCAN with spin–orbit coupling": {"100 T nm": 0.55, "1000 T nm": 9.8}}, "in_r²SCAN_at_100_T_nm": {"field along x": {"current along x": 0.24, "current along y": 1.2, "current along z": 0.75}, "field along y": {"current along x": 2.1, "current along y": 0.99, "current along z": 1.3}, "field along z": {"current along x": 1.9, "current along y": 2.7, "current along z": 0.59}}}, "Fermi_surface": {"r²SCAN": {"rho_lambda_1e-16_ohm_m2": {"along a": 24.0, "along b": 84.5, "along c": 59.0, "mean": 42.6}, "mean_speed_1e5_m_s": 2.54, "ballistic_conductance_1e15_S_m2": {"(001)": 0.134, "(100)": 0.246, "(010)": 0.1, "(110)": 0.225, "(101)": 0.199, "(011)": 0.134, "(111)": 0.193}}, "PBEsol": {"rho_lambda_1e-16_ohm_m2": {"along a": 23.2, "along b": 78.8, "along c": 58.5, "mean": 41.1}, "mean_speed_1e5_m_s": 2.37, "ballistic_conductance_1e15_S_m2": {"(001)": 0.136, "(100)": 0.255, "(010)": 0.108, "(110)": 0.233, "(101)": 0.205, "(011)": 0.138, "(111)": 0.199}}, "LAK": {"rho_lambda_1e-16_ohm_m2": {"along a": 25.0, "along b": 88.0, "along c": 60.1, "mean": 44.2}, "mean_speed_1e5_m_s": 2.61, "ballistic_conductance_1e15_S_m2": {"(001)": 0.13, "(100)": 0.235, "(010)": 0.0951, "(110)": 0.216, "(101)": 0.192, "(011)": 0.13, "(111)": 0.186}}, "HSE06": {"rho_lambda_1e-16_ohm_m2": {"along a": 27.7, "along b": 102.0, "along c": 65.6, "mean": 49.0}, "mean_speed_1e5_m_s": 3.18, "ballistic_conductance_1e15_S_m2": {"(001)": 0.119, "(100)": 0.212, "(010)": 0.0828, "(110)": 0.196, "(101)": 0.174, "(011)": 0.116, "(111)": 0.168}}, "r²SCAN with spin–orbit coupling": {"rho_lambda_1e-16_ohm_m2": {"along a": 24.1, "along b": 84.1, "along c": 58.9, "mean": 42.6}, "mean_speed_1e5_m_s": 2.5, "ballistic_conductance_1e15_S_m2": {"(001)": 0.133, "(100)": 0.244, "(010)": 0.101, "(110)": 0.225, "(101)": 0.198, "(011)": 0.134, "(111)": 0.192}}}, "at_0_K": {"Hall_coefficient_1e-10_m3_C": {"r²SCAN": {"equal_mean_free_paths": {"field along a": -10.4, "field along b": 10.3, "field along c": -15.1, "mean": -5.04}, "equal_relaxation_times": {"field along a": -14.4, "field along b": 10.9, "field along c": -7.32, "mean": -3.6}}, "PBEsol": {"equal_mean_free_paths": {"field along a": -9.95, "field along b": 9.26, "field along c": -16.1, "mean": -5.58}, "equal_relaxation_times": {"field along a": -13.0, "field along b": 10.2, "field along c": -9.04, "mean": -3.94}}, "LAK": {"equal_mean_free_paths": {"field along a": -11.3, "field along b": 11.7, "field along c": -15.0, "mean": -4.87}, "equal_relaxation_times": {"field along a": -16.4, "field along b": 11.2, "field along c": -6.25, "mean": -3.81}}, "HSE06": {"equal_mean_free_paths": {"field along a": 11.6, "field along b": 19.0, "field along c": -3.65, "mean": 8.99}, "equal_relaxation_times": {"field along a": 5.58, "field along b": 11.9, "field along c": -3.5, "mean": 4.67}}, "r²SCAN with spin–orbit coupling": {"equal_mean_free_paths": {"field along a": -10.0, "field along b": 11.9, "field along c": -13.0, "mean": -3.69}, "equal_relaxation_times": {"field along a": -12.0, "field along b": 11.1, "field along c": -6.89, "mean": -2.59}}}, "largest_change_of_a_component_with_finer_meshes_and_sheets_in_r²SCAN": {"equal_mean_free_paths": {"1e-10_m3_C": 0.066, "percent_of_the_largest_component": 0.4}, "equal_relaxation_times": {"1e-10_m3_C": 0.034, "percent_of_the_largest_component": 0.2}}}, "copper_calculated_likewise": {"Hall_coefficient_at_295_K_1e-10_m3_C": {"with_the_phonons'_scattering": {"r²SCAN": -0.399, "PBEsol": -0.389, "RPBE": -0.477}, "equal_mean_free_paths": {"r²SCAN": -0.357, "PBEsol": -0.358, "LAK": -0.35, "HSE06": -0.375}, "equal_relaxation_times": {"r²SCAN": -0.452, "PBEsol": -0.453, "LAK": -0.444, "HSE06": -0.472}}, "transverse_magnetoresistance_at_100_T_nm_percent": {"r²SCAN": 0.027, "PBEsol": 0.027, "LAK": 0.027, "HSE06": 0.028}}, "structure_in_r²SCAN": {"conventional_cell": {"lengths_A": [7.1883, 11.3173, 6.5584], "angles_deg": [90.0, 90.0, 90.0]}, "primitive_vectors_A": [[-3.5941, 5.6587, 3.2792], [3.5941, -5.6587, 3.2792], [3.5941, 5.6587, -3.2792]], "fractional_sites": [["Ti", 0.0015, 0.2501, 0.2514], ["Ti", 0.9987, 0.7501, 0.7486], ["Ti", 0.5756, 0.5981, 0.4775], ["Ti", 0.1207, 0.0981, 0.5225], ["Ti", 0.578, 0.1338, 0.9443], ["Ti", 0.1895, 0.6338, 0.0557], ["Ru", 0.3311, 0.3311, 0.0], ["Ru", 0.3311, 0.8311, 0.5], ["Ru", 0.8339, 0.248, 0.6658], ["Ru", 0.5821, 0.1681, 0.3342], ["Ru", 0.5821, 0.748, 0.9141], ["Ru", 0.8339, 0.6681, 0.0859], ["Ge", 0.6262, 0.84, 0.2862], ["Ge", 0.5538, 0.34, 0.7138], ["Ge", 0.2475, 0.586, 0.6731], ["Ge", 0.9129, 0.5744, 0.3269], ["Ge", 0.9129, 0.086, 0.8385], ["Ge", 0.2475, 0.0744, 0.1615]]}, "notes_on_the_results": {"doubts": ["In HSE06 the program warned of a possible lower state, with a gap or unpaired spins, though true metals can get that warning too. None was searched for.", "In r²SCAN its bands' parts of the mean Hall coefficient for equal paths nearly cancel, so unequal scattering could change even its sign.", "In r²SCAN its ρλ differs 3.5-fold between directions, so a polycrystal's Hall coefficient can lie far from this mean."]}, "run_times": ["relaxation of the crystal in our DFT code, with no result as it ran out of memory: 385 s on 32 vCPUs (AMD EPYC 9755).", "r²SCAN relaxation of the crystal, with a search for lower electronic states, in our DFT code (18 atoms): 199 s on one H100.", "r²SCAN Fermi sheets at 295 K, with their orbits in a magnetic field, in our DFT code (18 atoms): 781 s on 16 vCPUs (Intel Xeon).", "r²SCAN Fermi sheets at 0 K, with their orbits in a magnetic field, in our DFT code, 2 runs (18 atoms): 80 to 534 s each on 16 vCPUs (AMD EPYC, Intel Xeon).", "PBEsol Fermi sheets at 295 K, with their orbits in a magnetic field, in our DFT code (18 atoms): 208 s on 16 vCPUs (AMD EPYC).", "PBEsol Fermi sheets at 0 K, with their orbits in a magnetic field, in our DFT code (18 atoms): 81 s on 16 vCPUs (AMD EPYC).", "LAK Fermi sheets at 295 K, with their orbits in a magnetic field, in our DFT code (18 atoms): 347 s on 16 vCPUs (Intel Xeon).", "LAK Fermi sheets at 0 K, with their orbits in a magnetic field, in our DFT code (18 atoms): 221 s on 16 vCPUs (AMD EPYC 9755).", "HSE06 Fermi sheets at 295 K, with their orbits in a magnetic field, in our DFT code (18 atoms): 715 s on 16 vCPUs (Intel Xeon).", "HSE06 Fermi sheets at 0 K, with their orbits in a magnetic field, in our DFT code (18 atoms): 688 s on 16 vCPUs (Intel Xeon).", "r²SCAN with spin–orbit coupling Fermi sheets at 295 K, with their orbits in a magnetic field, in our DFT code, in which at least one calculation stopped for want of memory: 2,072 s on 16 vCPUs (Intel Xeon).", "r²SCAN with spin–orbit coupling Fermi sheets at 295 K, with their orbits in a magnetic field, in our DFT code (18 atoms): 951 s on 16 vCPUs (Intel Xeon).", "r²SCAN with spin–orbit coupling Fermi sheets at 0 K, with their orbits in a magnetic field, in our DFT code (18 atoms): 712 s on 16 vCPUs (AMD EPYC 9755).", "r²SCAN with spin–orbit coupling Fermi sheets at 295 K, for the sum over their triangles, in our DFT code, in which at least one calculation stopped for want of memory: 1,083 s on 16 vCPUs (Intel Xeon).", "r²SCAN with spin–orbit coupling Fermi sheets at 295 K, for the sum over their triangles, in our DFT code, in which at least one calculation stopped for want of memory (18 atoms): 525 s on 32 vCPUs (AMD EPYC).", "r²SCAN with spin–orbit coupling Fermi sheets at 295 K, for the sum over their triangles, in our DFT code (18 atoms): 1,162 s on 32 vCPUs (AMD EPYC)."]}